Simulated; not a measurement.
{"formula": "EuAuSb", "space_group": "P6_3/mmc", "property": "relaxed structure and ground state", "method": {"name": "HSEsol", "program": "dft", "in_general": "The crystal is relaxed with density functional theory in a plane-wave PAW code, using HSEsol, a hybrid of PBEsol with a quarter of exact exchange at short range, with spin. DFT starts from a learned potential's guess (PET-MAD or PET-OMat) where that lies near the starting structure, and from the starting structure too where the guess goes far. A few collinear magnetic orders are tried wherever a moment survives, and the relaxation keeps the starting symmetry unless such an order lowers it. All this is at 0 K, for perfectly ordered crystals, without zero-point energy, spin–orbit coupling, a Hubbard U or long-range dispersion forces. Here r²SCAN relaxes each crystal first and searches its magnetic orders. HSEsol then relaxes it again on a coarser k-mesh, and its energy is corrected to the usual mesh by the change that r²SCAN shows between the two. In HSE06, where we tested it, that leaves an error of about 2 meV per atom in an insulator, and up to 20 in a metal. Where both functionals give a crystal no moments and a gap of over 0.15 eV, and r²SCAN shows that the coarser mesh displaces its structure, that is corrected in the same way.", "caveats": ["HSEsol keeps HSE06's screening length, which HSE06's authors chose partly by its agreement with 13 solids' measured band gaps."]}, "notes": ["Eu's 4f electrons are in the valence. Functionals often place such levels poorly, and we haven't tested HSEsol on them.", "HSEsol began from r²SCAN's result, and ran on a coarser k-mesh. Its energy is corrected to the usual mesh by the change that r²SCAN shows between the two, which in a metal leaves it uncertain by 5 to 20 meV per atom."], "caution": "Some of these results are doubtful; see the notes after them.", "structure": {"cell": {"a": 4.656, "c": 8.447}, "sites": [["Eu", "2a", 0, 0, 0], ["Au", "2c", "1/3", "2/3", 0.25], ["Sb", "2d", "1/3", "2/3", 0.75]], "relaxed_in": "HSEsol", "starting_structure": "a measured one from the Crystallography Open Database", "before_relaxation": {"space_group": "P6_3/mmc", "cell": {"a": 4.669, "c": 8.486}, "sites": [["Eu", "2a", 0, 0, 0], ["Au", "2c", "1/3", "2/3", 0.25], ["Sb", "2d", "1/3", "2/3", 0.75]]}}, "values": {"volume_Å3_per_atom": 26.43, "density_g_per_cm3": 9.86, "formation_energy_eV_per_atom": -0.987, "band_gap_eV": 0.0, "magnetic_order": "ferromagnetic", "net_spin_moment_μB_per_formula_unit": 7.0, "largest_atomic_spin_moment_μB": 6.96}, "measured": ["Measured at an unlisted temperature: a = 4.669 Å and c = 8.486 Å (Zeitschrift für Naturforschung B 36, 1193, 1981; COD 7209387). The relaxed volume is 1.0% smaller."], "notes_on_the_results": {"notes": ["Relaxed EuAuSb: space group P6_3/mmc, 6 atoms in the primitive cell, 26.43 Å³ per atom, 9.86 g/cm³", "Neighbours: Eu has 6 Au at 3.42 Å and 6 Sb at 3.42 Å. Au has 3 Sb at 2.69 Å and 6 Eu at 3.42 Å. Sb has 3 Au at 2.69 Å and 6 Eu at 3.42 Å.", "Formation energy: −0.987 eV per atom, from distorted bcc Eu (space group Cmme, antiferromagnetic in the lowest state that our search found in HSEsol), fcc Au (space group Fm-3m) and rhombohedral Sb (space group R-3m).", "Magnetism: undecided, since HSEsol can't rank its best parallel and opposed orders. The results here are for the one that is ferromagnetic, with a net moment of 7.00 μB per formula unit (μ₀M = 1.028 T). The moments within atomic spheres, whose radii are about 0.4 of each atom's shortest bond and so grow with it, are Eu 6.96, Sb −0.03 μB. r²SCAN searched the magnetic orders from six collinear starts, and its best with opposed spins was then relaxed in HSEsol too. In HSEsol that lies 2.5 meV per Eu above parallel spins, give or take 60 on these k-meshes, which is too little to rank them. In r²SCAN itself, the best order with opposed spins lies 7.1 meV per Eu above parallel spins.", "r²SCAN had relaxed the crystal to 26.92 Å³ per atom.", "Band gap (HSEsol): none, so it is a metal. The run keeps the crystal's symmetry, so it would miss a gap that needs orbitals or charges to order."]}, "run_times": {"this_calculation": ["r²SCAN single point, 11 runs (spin-polarised): from 8 s (6 atoms, 75 k-points) to 38 s (12 atoms, 192 k-points, light settings) on 4 vCPUs (AMD EPYC), summing to 3.4 min.", "r²SCAN single point, 6 runs (12 atoms, spin-polarised): from 11 s (160 k-points, light settings) to 43 s (270 k-points) on 16 vCPUs, summing to 2.0 min.", "r²SCAN relaxation (6 atoms, 320 k-points, spin-polarised, 5 steps): 7 s on 16 vCPUs (AMD EPYC).", "HSEsol single point, 2 runs (6 atoms, 108 k-points, spin-polarised): 48 to 83 s each on 16 vCPUs.", "HSEsol single point, 2 runs (12 atoms, 54 k-points, spin-polarised): 2.5 to 2.6 min each on 32 vCPUs (AMD EPYC).", "PBEsol+U single point, 4 runs (spin-polarised): from 3 s (6 atoms, 18 k-points) to 12 s (12 atoms, 12 k-points) on 4 vCPUs (AMD EPYC), summing to 26 s.", "PBEsol+U search for the lowest filling of the orbitals, 2 runs (spin-polarised, light settings): 5 s (6 atoms, 18 k-points) and 39 s (12 atoms, 12 k-points) on 4 vCPUs (AMD EPYC).", "HSEsol relaxation (6 atoms, 108 k-points, spin-polarised, 4 steps): 2.5 min on 16 vCPUs (AMD EPYC).", "HSEsol relaxation (12 atoms, 54 k-points, spin-polarised, 4 steps): 6.5 min on 32 vCPUs (AMD EPYC).", "Together these used 8.3 vCPU-hours."]}}